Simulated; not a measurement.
{"formula": "Ca3Ga9Ge2", "space_group": "Immm", "property": "orbital make-up of the electronic states", "method": {"name": "r²SCAN, with Löwdin's projections of the states", "program": "our DFT code", "known_error": "In our tests on 61 crystals, our DFT code and VASP agreed within 0.05 eV on a centre and 1 point on a share nine times in ten, but another choice of orbitals often changes a share by 10 to 60% of itself, and typically moves a centre by 0.1 eV, or by 0.3 for an early metal's d and 0.7 for a metal's p."}, "notes": ["Our DFT code projects the states on free atoms' orbitals, made orthogonal by Löwdin's method, and our own script averages over energy, so counts and shares are approximate.", "A shell's centre is the mean energy of the middle 80% of its filled states, over all its element's atoms, and its marks are the means around their 10% and 90% points. Its count includes its share of the bonds, so a formally empty shell has one too.", "Energies are from the Fermi level, and states are counted down to −17 eV. A shell may have gaps between its marks, so its centre is a mean and needn't be a level. Weight in a distant band can pull a mark far out, and the centre too.", "Densities of states are of both spins, and are converged to about 5%, except beside narrow peaks and in dips. Those at the Fermi level are averaged over about 0.1 eV, so beside a steep edge they take in its tail.", "The rest of the states lies in shells that aren't named, such as most elements' outer s, or in no orbital, as between the atoms. Most metals' empty p shells aren't projected on, so their neighbours' counts and shares take in part of that weight.", "The empty d shell of Ca is projected on for the shares, and not for the counts.", "The d shell of Ca is wide enough to take in part of the neighbours' states, so its weight at the Fermi level can be too high."], "values": {"filled_shells": {"Ga 4s": {"electrons_per_atom": 1.2, "centre_eV": -6.36, "lower_mark_eV": -10.3, "upper_mark_eV": -1.7}, "Ga 4p": {"electrons_per_atom": 2.2, "centre_eV": -3.66, "lower_mark_eV": -8.8, "upper_mark_eV": -0.8}, "Ge 4s": {"electrons_per_atom": 1.5, "centre_eV": -7.99, "lower_mark_eV": -11.1, "upper_mark_eV": -1.9}, "Ge 4p": {"electrons_per_atom": 2.7, "centre_eV": -3.61, "lower_mark_eV": -8.0, "upper_mark_eV": -0.9}}, "states_at_the_fermi_level_per_eV_per_atom": 0.33, "mean_states_per_eV_per_atom_in_ranges_from_the_fermi_level": {"−1.5 to 0 eV": 0.33, "−0.3 to 0 eV": 0.3, "0 to 0.3 eV": 0.3, "0 to 1.5 eV": 0.37}, "shares_at_the_fermi_level_percent": {"Ga 4p": 48, "Ca 3d": 19, "Ga 4s": 14, "Ge 4p": 13, "Ge 4s": 3, "the rest": 4}, "states_at_the_fermi_level_per_eV_per_atom_of_its_element": {"Ca 3d": 0.29, "Ga 4s": 0.074, "Ga 4p": 0.25, "Ge 4s": 0.063, "Ge 4p": 0.3}}, "structure": {"cell": {"a": 4.365, "b": 9.934, "c": 12.912}, "sites": [["Ca", "2a", 0, 0, 0], ["Ca", "4i", 0, 0, 0.3182], ["Ga", "2d", 0.5, 0, 0.5], ["Ga", "8l", 0, 0.2702, 0.1497], ["Ga", "8l", 0, 0.3741, 0.3369], ["Ge", "4h", 0, 0.2164, 0.5]], "relaxed_in": "r²SCAN", "starting_structure": "a calculated one from the Alexandria database"}, "ground_state": {"method": "r²SCAN", "program": "our DFT code", "energy_above_hull_meV_per_atom": 100, "magnetic_order": "none"}, "notes_on_the_results": {"notes": ["Within 1.5 eV of the Fermi level the density of states, per eV and atom and averaged over about 0.1 eV, is highest (0.52) at +1.30 eV. Within 1.5 eV of the Fermi level it is lowest (0.29) at +0.50 eV."]}, "run_times": {"this_property": ["Our DFT code, r²SCAN single point with density of states, 2 runs (14 atoms, 9×9×9 k-mesh, 17×17×17 k-mesh for the density of states): 94 s to 1.7 min each on 16 vCPUs (AMD EPYC).", "Of these, the runs added for the analysis of the shells (methods run: r²SCAN) used 27 vCPU-minutes.", "Of these, the runs added for the analysis of the Fermi level (methods run: r²SCAN) used 25 vCPU-minutes.", "A calculation may also rest on runs that weren't added for it."]}}